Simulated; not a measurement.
{"formula": "Sr3RhAg", "space_group": "P2_1/c", "property": "orbital make-up of the electronic states", "method": {"name": "r²SCAN, with Löwdin's projections of the states", "program": "our DFT code", "known_error": "In our tests on 61 crystals, our DFT code and VASP agreed within 0.05 eV on a centre and 1 point on a share nine times in ten, but another choice of orbitals often changes a share by 10 to 60% of itself, and typically moves a centre by 0.1 eV, or by 0.3 for an early metal's d and 0.7 for a metal's p."}, "notes": ["Our DFT code projects the states on free atoms' orbitals, made orthogonal by Löwdin's method, and our own script averages over energy, so counts and shares are approximate.", "A shell's centre is the mean energy of the middle 80% of its filled states, over all its element's atoms, and its marks are the means around their 10% and 90% points. Its count includes its share of the bonds, so a formally empty shell has one too.", "Energies are from the Fermi level, and states are counted down to −12 eV. A shell may have gaps between its marks, so its centre is a mean and needn't be a level. Weight in a distant band can pull a mark far out, and the centre too.", "Densities of states are of both spins, and are converged to about 5%, except beside narrow peaks and in dips. Those at the Fermi level are averaged over about 0.1 eV, so beside a steep edge they take in its tail.", "The rest of the states lies in shells that aren't named, such as most elements' outer s, or in no orbital, as between the atoms. Most metals' empty p shells aren't projected on, so their neighbours' counts and shares take in part of that weight.", "The empty d shell of Sr is projected on for the shares, and not for the counts.", "The d shell of Sr is wide enough to take in part of the neighbours' states, so its weight at the Fermi level can be too high."], "values": {"filled_shells": {"Rh 4d": {"electrons_per_atom": 9.0, "centre_eV": -1.51, "lower_mark_eV": -2.3, "upper_mark_eV": -0.6}, "Ag 4d": {"electrons_per_atom": 9.9, "centre_eV": -5.05, "lower_mark_eV": -5.5, "upper_mark_eV": -4.7}}, "states_at_the_fermi_level_per_eV_per_atom": 0.52, "mean_states_per_eV_per_atom_in_ranges_from_the_fermi_level": {"−1.5 to 0 eV": 1.01, "−0.3 to 0 eV": 0.55, "0 to 0.3 eV": 0.56, "0 to 1.5 eV": 0.74}, "shares_at_the_fermi_level_percent": {"Sr 4d": 51, "Rh 4d": 17, "Ag 4d": 1, "the rest": 31}, "states_at_the_fermi_level_per_eV_per_atom_of_its_element": {"Sr 4d": 0.44, "Rh 4d": 0.45, "Ag 4d": 0.017}}, "structure": {"cell": {"a": 9.774, "b": 7.886, "c": 9.091, "beta": 108.38}, "sites": [["Sr", "4e", 0.0435, 0.0251, 0.2147], ["Sr", "4e", 0.27, 0.655, 0.1086], ["Sr", "4e", 0.3343, 0.1875, 0.9961], ["Rh", "4e", 0.0605, 0.1525, 0.5315], ["Ag", "4e", 0.4154, 0.5312, 0.8399]], "relaxed_in": "r²SCAN", "starting_structure": "a calculated one from the Alexandria database"}, "ground_state": {"method": "r²SCAN", "program": "our DFT code", "energy_above_hull_meV_per_atom": 33, "magnetic_order": "none"}, "notes_on_the_results": {"notes": ["Within 1.5 eV of the Fermi level the density of states, per eV and atom and averaged over about 0.1 eV, is highest (1.81) at −1.30 eV. It stays above half of that from −1.88 to −1.18 eV, which reaches beyond those 1.5 eV. Within 1.5 eV of the Fermi level it is lowest (0.46) at −0.35 eV."]}, "run_times": {"this_property": ["Our DFT code, r²SCAN single point with density of states, 2 runs (20 atoms, 80 k-points, 504-point k-mesh for the density of states): 3.1 to 3.5 min each on 16 vCPUs (Intel Xeon).", "Of these, the runs added for the analysis of the shells (methods run: r²SCAN) used 56 vCPU-minutes.", "Of these, the runs added for the analysis of the Fermi level (methods run: r²SCAN) used 50 vCPU-minutes.", "A calculation may also rest on runs that weren't added for it."]}}